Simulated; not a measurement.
{"formula": "RaZnCm2S5", "space_group": "I4/mcm", "property": "electric field gradients and quadrupole couplings", "method": {"name": "r²SCAN", "program": "dft", "known_error": "In our tests on 74 crystals, none a known magnet or with a U, 83 quadrupole couplings lay typically 10% from the measured ones, but small ones can be far off, and in four salts with nearly degenerate d orbitals Fe's Mössbauer splittings were mostly 1.6 to 3 times too large."}, "notes": ["The gradients are for atoms at rest. Vzz is the tensor's principal value of largest size. A coupling is the size of eQVzz/h, for the isotope's tabulated quadrupole moment Q (Stone, IAEA, INDC(NDS)-0833, 2021). A site's number counts its element's sites in the structure's order.", "Spin–orbit coupling is left out, which can move the gradients at and beside Cm. In our tests it moved some heavy elements' by next to nothing, and Bi's in Bi₂Se₃ by over half.", "We haven't compared a gradient at Ra with measurement, so the known error doesn't cover it.", "The gradients are those of the magnetic state, whose order, uneven filling of the orbitals or slight distortion can give a site a gradient or an asymmetry that the structure's symmetry forbids. Where it makes a site's atoms differ, the largest is given. An NQR line leaves out the hyperfine field of that order, which would split it.", "The remaining notes are on the crystal's structure and ground state.", "Nearly all the compounds of Cm and Ra from which the hull is built are copies of like elements' compounds, so a missing competing phase is likelier than usual.", "The gap in r²SCAN is typically 20 to 30% too narrow, by our tests.", "r²SCAN can choose the wrong magnetic order, or give one to a crystal that really has none."], "caution": "Some of these results are doubtful; see the notes after them.", "structure": {"cell": {"a": 7.856, "c": 13.684}, "sites": [["Ra", "4a", 0, 0, 0.25], ["Zn", "4b", 0, 0.5, 0.25], ["Cm", "8h", 0.1627, 0.6627, 0], ["S", "4c", 0, 0, 0], ["S", "16l", 0.1472, 0.6472, 0.3684]], "relaxed_in": "r²SCAN", "starting_structure": "a guess, made by putting other elements into another crystal's structure, with its cell estimated from like compounds, by learned potentials and a fit to DFT's volumes"}, "values": {"sites": {"Ra": {"Vzz_1e21_V_per_m2": -11.3, "asymmetry": 0.0}, "Zn": {"Vzz_1e21_V_per_m2": -3.18, "asymmetry": 0.0, "Vzz_axis": "along c", "isotope": "67Zn", "quadrupole_coupling_size_MHz": 9.37, "highest_NQR_line_MHz": 2.81}, "Cm": {"Vzz_1e21_V_per_m2": null}, "S1": {"Vzz_1e21_V_per_m2": -3.98, "asymmetry": 0.0, "isotope": "33S", "quadrupole_coupling_size_MHz": 6.67, "highest_NQR_line_MHz": 3.34}, "S2": {"Vzz_1e21_V_per_m2": 4.07, "asymmetry": 0.46, "isotope": "33S", "quadrupole_coupling_size_MHz": 6.83, "highest_NQR_line_MHz": 3.53}}}, "ground_state": {"method": "r²SCAN", "program": "dft", "energy_above_hull_meV_per_atom": 24, "magnetic_order": "antiferromagnetic"}, "notes_on_the_results": {"notes": ["In 10²¹ V/m², Vzz comes out as −7.86 (asymmetry 0.87) at Cm. That isn't given as a value, since the f shell may be partly filled, and this calculation can't be relied on for which of its orbitals are filled.", "Where the asymmetry is near 1, Vzz's sign and axis say little."]}, "run_times": {"this_property": ["r²SCAN single point with electric field gradients (18 atoms, 5×5×5 k-mesh, spin-polarised): 17 s on 16 vCPUs (AMD EPYC)."]}}